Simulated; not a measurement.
{"formula": "Tl4Se2S", "space_group": "Cmcm", "property": "orbital make-up of the electronic states", "method": {"name": "r²SCAN+rVV10, with Löwdin's projections of the states", "program": "our DFT code", "known_error": "In our tests on 61 crystals, our DFT code and VASP agreed within 0.05 eV on a centre and 1 point on a share nine times in ten, but another choice of orbitals often changes a share by 10 to 60% of itself, and typically moves a centre by 0.1 eV, or by 0.3 for an early metal's d and 0.7 for a metal's p."}, "notes": ["Our DFT code projects the states on free atoms' orbitals, made orthogonal by Löwdin's method, and our own script averages over energy, so counts and shares are approximate.", "A shell's centre is the mean energy of the middle 80% of its filled states, over all its element's atoms, and its marks are the means around their 10% and 90% points. Its count includes its share of the bonds, so a formally empty shell has one too.", "Energies are from the Fermi level, and states are counted down to −17 eV. A shell may have gaps between its marks, so its centre is a mean and needn't be a level. Weight in a distant band can pull a mark far out, and the centre too.", "Densities of states are of both spins, and are converged to about 5%, except beside narrow peaks and in dips. Those at the Fermi level are averaged over about 0.1 eV, so beside a steep edge they take in its tail.", "The rest of the states lies in shells that aren't named, such as most elements' outer s, or in no orbital, as between the atoms.", "These states are calculated without spin–orbit coupling, which would split Se 4p and Tl 6p."], "caution": "The crystal's structure or ground state is in some doubt; see the notes after the results.", "structure": {"cell": {"a": 4.262, "b": 14.711, "c": 13.461}, "sites": [["Tl", "4a", 0, 0, 0], ["Tl", "4c", 0, 0.4546, 0.25], ["Tl", "8f", 0, 0.291, 0.6281], ["Se", "8f", 0, 0.3518, 0.0858], ["S", "4c", 0, 0.0577, 0.25]], "relaxed_in": "r²SCAN+rVV10", "starting_structure": "a calculated one from the Alexandria database"}, "values": {"filled_shells": {"Tl 6s": {"electrons_per_atom": 1.7, "centre_eV": -5.35, "lower_mark_eV": -7.7, "upper_mark_eV": -1.4}, "Tl 6p": {"electrons_per_atom": 1.1, "centre_eV": null, "lower_mark_eV": null, "upper_mark_eV": -1.4}, "Se 4p": {"electrons_per_atom": 4.5, "centre_eV": -2.55, "lower_mark_eV": -6.1, "upper_mark_eV": -0.9}, "S 3p": {"electrons_per_atom": 4.5, "centre_eV": -2.79, "lower_mark_eV": -5.9, "upper_mark_eV": -1.4}}, "states_at_the_fermi_level_per_eV_per_atom": 0.045, "mean_states_per_eV_per_atom_in_ranges_from_the_fermi_level": {"−1.5 to 0 eV": 0.39, "−0.3 to 0 eV": 0.09, "0 to 0.3 eV": 0.081, "0 to 1.5 eV": 0.23}, "shares_at_the_fermi_level_percent": {"Se 4p": 34, "Tl 6s": 29, "S 3p": 19, "Tl 6p": 14, "the rest": 4}, "states_at_the_fermi_level_per_eV_per_atom_of_its_element": {"Tl 6s": 0.023, "Tl 6p": 0.011, "Se 4p": 0.054, "S 3p": 0.059}}, "ground_state": {"method": "r²SCAN+rVV10", "program": "our DFT code", "energy_above_hull_meV_per_atom": 41, "magnetic_order": "none"}, "notes_on_the_results": {"notes": ["Part of Tl 6p lies far down, among the s bands, which pull its lower mark down to −13.2 eV, and can pull its centre too, which comes out at −4.75 eV, so neither is given as a value.", "Within 1.5 eV of the Fermi level the density of states, per eV and atom and averaged over about 0.1 eV, is highest (0.68) at −1.15 eV. Within 1.5 eV of the Fermi level it is lowest (0.032) at +0.05 eV.", "The remaining notes are on the crystal's structure and ground state.", "The ground state's bands, in r²SCAN+rVV10, touch or overlap only slightly, and that functional can close a real gap."]}, "run_times": {"this_property": ["Our DFT code, r²SCAN+rVV10 single point with density of states (14 atoms, 243 k-points, 1,280-point k-mesh for the density of states): 44 s on 16 vCPUs (AMD EPYC)."]}}